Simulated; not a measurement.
{"series": "AlN with 4 X on cation sites and 2 Ta on cation sites, in a cell of 48 formula units, stress-free", "what_changes": "the element X", "about": "These values are gathered from the members' own records, and the series may have further members that aren't given here. A pair of members is compared in the methods that have both. The methods disagree on it if two put it in opposite orders, each by more than any stated margin, and it's otherwise too close to tell if one is within that margin. Signs are counted likewise. A percentage is null where the mean size is within the margin. Agreement between methods doesn't show that they're right.", "quantities": [{"quantity": "the rock salt phase's energy over the wurtzite phase's, in meV per formula unit", "methods_and_checks": ["DFT, from structures that the learned potential PET-MAD proposed. Each semilocal functional has its own relaxations, and any other method is a single point on those of r²SCAN+rVV10. Rock salt's cations are always quasi-random. The nearest checks against measurements follow, for r²SCAN+rVV10. The dopant's share past which rock salt is lower than wurtzite, against where it first appears in films: 33% off on 4 values (mark 25%). This missed our marks. It's 49% against 35 to 40% in AlScN, 37% against 58% in ZnMgO, and 19% against 30% in AlCrN."], "members": [{"member": "Mg", "r²SCAN+rVV10": 249.6, "r²SCAN": 292.1, "PBEsol": 164.2, "LDA": 147.9, "HSE06": 244.2}, {"member": "Ca", "r²SCAN+rVV10": 316.3, "r²SCAN": 359.5, "PBEsol": 220.3, "LDA": 205.5, "HSE06": 314.4}, {"member": "Zn", "r²SCAN+rVV10": 333.2, "r²SCAN": 376.3, "PBEsol": 246.6, "LDA": 235.9, "HSE06": 327.3}], "agreement": {"margin": 2.0, "all methods": {"on_each_member's_sign": {"agree": 3, "disagree": 0}, "on_each_pair's_order": {"agree": 3, "disagree": 0}}, "r²SCAN against r²SCAN+rVV10": {"on_each_member's_sign": {"agree": 3, "disagree": 0}, "on_each_pair's_order": {"agree": 3, "disagree": 0}, "mean_difference": 42.9, "mean_absolute_difference_as_percent_of_the_mean_size": 14.3, "mean_absolute_difference_in_changes_between_members_as_percent_of_their_mean_size": 0.8}, "PBEsol against r²SCAN+rVV10": {"on_each_member's_sign": {"agree": 3, "disagree": 0}, "on_each_pair's_order": {"agree": 3, "disagree": 0}, "mean_difference": -89.3, "mean_absolute_difference_as_percent_of_the_mean_size": 29.8, "mean_absolute_difference_in_changes_between_members_as_percent_of_their_mean_size": 12.7}, "LDA against r²SCAN+rVV10": {"on_each_member's_sign": {"agree": 3, "disagree": 0}, "on_each_pair's_order": {"agree": 3, "disagree": 0}, "mean_difference": -103.0, "mean_absolute_difference_as_percent_of_the_mean_size": 34.5, "mean_absolute_difference_in_changes_between_members_as_percent_of_their_mean_size": 16.1}, "HSE06 against r²SCAN+rVV10": {"on_each_member's_sign": {"agree": 3, "disagree": 0}, "on_each_pair's_order": {"agree": 3, "disagree": 0}, "mean_difference": -4.4, "mean_absolute_difference_as_percent_of_the_mean_size": 1.5, "mean_absolute_difference_in_changes_between_members_as_percent_of_their_mean_size": 4.8}}}, {"quantity": "the wurtzite phase's gap, in eV", "methods_and_checks": ["DFT, from structures that the learned potential PET-MAD proposed. Each semilocal functional has its own relaxations, and any other method is a single point on those of r²SCAN+rVV10. The gap counts a defect's level. The nearest checks against measurements follow. The HSE06 gap, against AlScN, AlBN, AlYN and ZnMgO films: 12% off on 13 values (mark 10%); the changes are 39% off; 7 of 8 go the right way. This missed our marks."], "members": [{"member": "Mg", "r²SCAN+rVV10": 3.35, "r²SCAN": 3.37, "PBEsol": 2.92, "LDA": 2.9, "HSE06": 4.24}, {"member": "Ca", "r²SCAN+rVV10": 2.86, "r²SCAN": 2.88, "PBEsol": 2.47, "LDA": 2.44, "HSE06": 3.78}, {"member": "Zn", "r²SCAN+rVV10": 3.18, "r²SCAN": 3.2, "PBEsol": 2.77, "LDA": 2.75, "HSE06": 4.09}], "agreement": {"margin": 0.03, "all methods": {"on_each_member's_sign": {"agree": 3, "disagree": 0}, "on_each_pair's_order": {"agree": 3, "disagree": 0}}, "r²SCAN against r²SCAN+rVV10": {"on_each_member's_sign": {"agree": 3, "disagree": 0}, "on_each_pair's_order": {"agree": 3, "disagree": 0}, "mean_difference": 0.02, "mean_absolute_difference_as_percent_of_the_mean_size": 0.6, "mean_absolute_difference_in_changes_between_members_as_percent_of_their_mean_size": 0.0}, "PBEsol against r²SCAN+rVV10": {"on_each_member's_sign": {"agree": 3, "disagree": 0}, "on_each_pair's_order": {"agree": 3, "disagree": 0}, "mean_difference": -0.41, "mean_absolute_difference_as_percent_of_the_mean_size": 13.1, "mean_absolute_difference_in_changes_between_members_as_percent_of_their_mean_size": 8.2}, "LDA against r²SCAN+rVV10": {"on_each_member's_sign": {"agree": 3, "disagree": 0}, "on_each_pair's_order": {"agree": 3, "disagree": 0}, "mean_difference": -0.433, "mean_absolute_difference_as_percent_of_the_mean_size": 13.8, "mean_absolute_difference_in_changes_between_members_as_percent_of_their_mean_size": 6.1}, "HSE06 against r²SCAN+rVV10": {"on_each_member's_sign": {"agree": 3, "disagree": 0}, "on_each_pair's_order": {"agree": 3, "disagree": 0}, "mean_difference": 0.907, "mean_absolute_difference_as_percent_of_the_mean_size": 29.0, "mean_absolute_difference_in_changes_between_members_as_percent_of_their_mean_size": 6.1}}}, {"quantity": "the barrier to uniform reversal by the layered hexagonal structure, in meV per formula unit", "methods_and_checks": ["DFT, from structures that the learned potential PET-MAD proposed. Each semilocal functional has its own relaxations, and any other method is a single point on those of r²SCAN+rVV10. A barrier is its top over the starting state, so it leaves out the larger climb from any lower structure on the way. Barriers have no measured values. The nearest checks against measurements follow, for r²SCAN+rVV10. The steepest slope of a uniform reversal's energy against its polarisation, in stress-free cells, against alloy films' coercive fields: 4.0 times as large on 9 values (mark 50%). This missed our marks. In clamped AlScN it's 6 times. Films switch by nuclei and moving walls. That slope's relative changes, against those of coercive fields: the changes are 39% off; 12 of 14 go the right way. This met our marks."], "members": [{"member": "Mg", "r²SCAN+rVV10": 174.4, "r²SCAN": 183.2, "PBEsol": 145.2, "LDA": 142.9, "HSE06": 172.3}, {"member": "Ca", "r²SCAN+rVV10": 188.1, "r²SCAN": 197.8, "PBEsol": 151.7, "LDA": 148.3, "HSE06": 186.0}, {"member": "Zn", "r²SCAN+rVV10": 211.3, "r²SCAN": 220.8, "PBEsol": 179.8, "LDA": 179.0, "HSE06": 208.1}], "agreement": {"margin": 2.0, "all methods": {"on_each_member's_sign": {"agree": 3, "disagree": 0}, "on_each_pair's_order": {"agree": 3, "disagree": 0}}, "r²SCAN against r²SCAN+rVV10": {"on_each_member's_sign": {"agree": 3, "disagree": 0}, "on_each_pair's_order": {"agree": 3, "disagree": 0}, "mean_difference": 9.33, "mean_absolute_difference_as_percent_of_the_mean_size": 4.9, "mean_absolute_difference_in_changes_between_members_as_percent_of_their_mean_size": 2.4}, "PBEsol against r²SCAN+rVV10": {"on_each_member's_sign": {"agree": 3, "disagree": 0}, "on_each_pair's_order": {"agree": 3, "disagree": 0}, "mean_difference": -32.4, "mean_absolute_difference_as_percent_of_the_mean_size": 16.9, "mean_absolute_difference_in_changes_between_members_as_percent_of_their_mean_size": 19.5}, "LDA against r²SCAN+rVV10": {"on_each_member's_sign": {"agree": 3, "disagree": 0}, "on_each_pair's_order": {"agree": 3, "disagree": 0}, "mean_difference": -34.5, "mean_absolute_difference_as_percent_of_the_mean_size": 18.1, "mean_absolute_difference_in_changes_between_members_as_percent_of_their_mean_size": 22.5}, "HSE06 against r²SCAN+rVV10": {"on_each_member's_sign": {"agree": 3, "disagree": 0}, "on_each_pair's_order": {"agree": 3, "disagree": 0}, "mean_difference": -2.47, "mean_absolute_difference_as_percent_of_the_mean_size": 1.3, "mean_absolute_difference_in_changes_between_members_as_percent_of_their_mean_size": 3.0}}}, {"quantity": "the barrier on the lowest free path found, in meV per formula unit", "methods_and_checks": ["DFT, from structures that the learned potential PET-MAD proposed. Each semilocal functional has its own relaxations, and any other method is a single point on those of r²SCAN+rVV10. A barrier is its top over the starting state, so it leaves out the larger climb from any lower structure on the way. On a free path the rows of atoms needn't reverse in step, so its barrier depends on the cell's size. The main method is r²SCAN+rVV10. The other methods have only the saddle that is highest in the main one. Barriers have no measured values. The nearest checks against measurements follow, for r²SCAN+rVV10. The steepest slope of a uniform reversal's energy against its polarisation, in stress-free cells, against alloy films' coercive fields: 4.0 times as large on 9 values (mark 50%). This missed our marks. In clamped AlScN it's 6 times. Films switch by nuclei and moving walls. That slope's relative changes, against those of coercive fields: the changes are 39% off; 12 of 14 go the right way. This met our marks."], "members": [{"member": "Mg", "r²SCAN+rVV10": 83.4, "r²SCAN": 80.1, "PBEsol": 80.8, "LDA": 83.9, "HSE06": 80.1}, {"member": "Ca", "r²SCAN+rVV10": 70.1, "r²SCAN": 67.4, "PBEsol": 67.7, "LDA": 70.3, "HSE06": 67.0}, {"member": "Zn", "r²SCAN+rVV10": 86.8, "r²SCAN": 83.0, "PBEsol": 84.5, "LDA": 88.0, "HSE06": 83.1}], "agreement": {"margin": 2.0, "all methods": {"on_each_member's_sign": {"agree": 3, "disagree": 0}, "on_each_pair's_order": {"agree": 3, "disagree": 0}}, "r²SCAN against r²SCAN+rVV10": {"on_each_member's_sign": {"agree": 3, "disagree": 0}, "on_each_pair's_order": {"agree": 3, "disagree": 0}, "mean_difference": -3.27, "mean_absolute_difference_as_percent_of_the_mean_size": 4.1, "mean_absolute_difference_in_changes_between_members_as_percent_of_their_mean_size": 6.6}, "PBEsol against r²SCAN+rVV10": {"on_each_member's_sign": {"agree": 3, "disagree": 0}, "on_each_pair's_order": {"agree": 3, "disagree": 0}, "mean_difference": -2.43, "mean_absolute_difference_as_percent_of_the_mean_size": 3.0, "mean_absolute_difference_in_changes_between_members_as_percent_of_their_mean_size": 1.8}, "LDA against r²SCAN+rVV10": {"on_each_member's_sign": {"agree": 3, "disagree": 0}, "on_each_pair's_order": {"agree": 3, "disagree": 0}, "mean_difference": 0.633, "mean_absolute_difference_as_percent_of_the_mean_size": 0.8, "mean_absolute_difference_in_changes_between_members_as_percent_of_their_mean_size": 6.0}, "HSE06 against r²SCAN+rVV10": {"on_each_member's_sign": {"agree": 3, "disagree": 0}, "on_each_pair's_order": {"agree": 3, "disagree": 0}, "mean_difference": -3.37, "mean_absolute_difference_as_percent_of_the_mean_size": 4.2, "mean_absolute_difference_in_changes_between_members_as_percent_of_their_mean_size": 3.6}}}, {"quantity": "the polarisation that reverses by the layered hexagonal structure, in μC/cm²", "methods_and_checks": ["DFT, from structures that the learned potential PET-MAD proposed. Each semilocal functional has its own relaxations, and any other method is a single point on those of r²SCAN+rVV10. The nearest checks against measurements follow, for r²SCAN+rVV10. The polarisation, against the remanent one of AlScN, AlBN, AlYN, AlGdN, GaScN and ZnMgO films: 7% off on 15 values (mark 10%); the changes are 37% off; 6 of 6 go the right way. This met our marks."], "members": [{"member": "Mg", "r²SCAN+rVV10": 130.1, "r²SCAN": 129.9, "PBEsol": 128.9, "LDA": 130.8}, {"member": "Ca", "r²SCAN+rVV10": 125.7, "r²SCAN": 125.6, "PBEsol": 124.6, "LDA": 126.4}, {"member": "Zn", "r²SCAN+rVV10": 132.3, "r²SCAN": 132.0, "PBEsol": 131.3, "LDA": 133.4}], "agreement": {"margin": 0.3, "all methods": {"on_each_member's_sign": {"agree": 3, "disagree": 0}, "on_each_pair's_order": {"agree": 3, "disagree": 0}}, "r²SCAN against r²SCAN+rVV10": {"on_each_member's_sign": {"agree": 3, "disagree": 0}, "on_each_pair's_order": {"agree": 3, "disagree": 0}, "mean_difference": -0.2, "mean_absolute_difference_as_percent_of_the_mean_size": 0.2, "mean_absolute_difference_in_changes_between_members_as_percent_of_their_mean_size": 3.0}, "PBEsol against r²SCAN+rVV10": {"on_each_member's_sign": {"agree": 3, "disagree": 0}, "on_each_pair's_order": {"agree": 3, "disagree": 0}, "mean_difference": -1.1, "mean_absolute_difference_as_percent_of_the_mean_size": 0.9, "mean_absolute_difference_in_changes_between_members_as_percent_of_their_mean_size": 3.0}, "LDA against r²SCAN+rVV10": {"on_each_member's_sign": {"agree": 3, "disagree": 0}, "on_each_pair's_order": {"agree": 3, "disagree": 0}, "mean_difference": 0.833, "mean_absolute_difference_as_percent_of_the_mean_size": 0.6, "mean_absolute_difference_in_changes_between_members_as_percent_of_their_mean_size": 6.1}}}]}